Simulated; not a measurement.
{"formula": "Ag3SnSe2S2", "space_group": "C2", "property": "Bader charges", "method": {"name": "r²SCAN+rVV10, with Bader's analysis of the density", "program": "our DFT code", "known_error": "In our tests on over 100 crystals, our DFT code's and VASP's mean charges of an element differed by 0.01 e in the median, and by about 0.3 e at most, in perchlorates, where our DFT code's match a calculation with all the electrons."}, "notes": ["A Bader charge is not an oxidation state: in a salt it's usually smaller, and in an alloy it also counts how the atoms share the space.", "Our own script averages the atoms' charges, and gives any maximum of the density on a bond between two like atoms of a non-metal or metalloid to those atoms.", "Electrons between the atoms, as in an electride, count as an atom's unless the density has a maximum there.", "The values leave out spin–orbit coupling."], "structure": {"cell": {"a": 13.087, "b": 5.824, "c": 5.854, "beta": 116.39}, "sites": [["Ag", "2a", 0, 0, 0], ["Ag", "4c", 0.2497, 0.0133, 0.7213], ["Sn", "2b", 0, 0.5169, 0.5], ["Se", "4c", 0.1281, 0.266, 0.8755], ["S", "4c", 0.1193, 0.7558, 0.3771]], "relaxed_in": "r²SCAN+rVV10", "starting_structure": "a calculated one from the Open Quantum Materials Database"}, "values": {"mean_charges_e": {"Ag": 0.41, "Sn": 1.4, "Se": -0.57, "S": -0.75}, "mean_basin_volumes_Å3": {"Ag": 22.2, "Sn": 20.3, "Se": 30.3, "S": 26.2}}, "ground_state": {"method": "r²SCAN+rVV10", "program": "our DFT code", "energy_above_hull_meV_per_atom": 63, "magnetic_order": "none"}, "run_times": {"this_property": ["Our DFT code, r²SCAN+rVV10 single point with Bader charges (8 atoms, 432 k-points): 24 s on 16 vCPUs (AMD EPYC)."]}}